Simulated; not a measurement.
{"title": "In(CH₃)₃(g) + NH₂* → NH(In(CH₃)₂)* + CH₄(g), at a surface In atom on InN(10-10)", "sort": "exchange with a surface group", "process": "epitaxy on InN from the vapour, or its doping, pretreatment or contamination", "equation": "In(CH₃)₃(g) + NH₂* → NH(In(CH₃)₂)* + CH₄(g)", "surface": "InN(10-10): the unreconstructed m-plane. It is clean but for the reacting site. The site is two bonded surface atoms (In and N), of which the first bears NH₂ and the second H. The step takes place at the first of those two atoms. In the equation, * marks a group on the surface.", "molecules": ["trimethylindium"], "series": [{"series": "exchange with a surface group, as the crystal changes (reaction: In(CH₃)₃(g) + NH₂* → NH(In(CH₃)₂)* + CH₄(g); face: (10-10); cover of the other sites: none; other atom's group: H)", "what_changes": "the crystal", "here": "InN, at a surface In atom"}, {"series": "exchange with a surface group, as the reaction changes (crystal: InN; face: (10-10); cover of the other sites: none; other atom's group: H; at a surface In atom)", "what_changes": "the reaction", "here": "In(CH₃)₃(g) + NH₂* → NH(In(CH₃)₂)* + CH₄(g)"}], "method": {"slab": "The slab has 6 atomic layers, and was built at the bulk's r²SCAN+rVV10 lattice constants. Its lowest two layers are held, as is the underside's ending of H. The top's reconstruction and cover were chosen, and weren't tested against others. For this record DFT relaxed all but the 48 held atoms of the slab's 116 (In₄₈N₄₉H₁₉), in a periodic cell of 14.15 by 11.41 Å at 90° (1.61 nm²) that is 27.5 Å high.", "dft": "Plane-wave PAW DFT in our DFT code, with a cutoff of 510 eV (around which the plane waves fade out), a 2×2 mesh of k-points shifted from Γ by 0.5 and 0.5 of a step, Gaussian smearing of 0.02 eV and a dipole correction. Each gas is one molecule in a box, at the same cutoff. Structures were converged on r²SCAN+rVV10's own forces, to 0.03 eV/Å unless a doubt says otherwise, by our optimiser, in which a learned potential only chooses the next point. Each energy is then a single point with a search for lower electronic states, magnetic ones included. The values in HSE06-D3(BJ), rev-vdW-DF2 and RPBE are such single points on r²SCAN+rVV10's structures, and not those methods' own minima or saddles. RPBE has no dispersion term, so can put a state that dispersion binds, as it does a large adsorbed molecule, far too high.", "search": "Paths were searched with the potential PET-MAD (PET-MAD-S 1.6, learned from r²SCAN without spin), with D3(BJ) added. From 2 choices of reacting atoms it relaxed 112 poses with the bonds half made, tried to climb from 16 of them to saddles, and drove the bonds from 10 other starts, and found 14 paths, repeats included. 3 of the lowest paths were then tried in DFT. The record gives one that runs downhill from the gas if there is one, and otherwise the lowest, preferring those without side reactions. Each saddle has a negative curvature in DFT, and was followed down on both sides. A lower path, or another reaction altogether, may exist. Any barrier between the gas and the path's start wasn't searched for in DFT.", "zero_point_terms": "They are harmonic, from the vibrations of 18 atoms at and around the reacting bonds, with all the others held. Each is for r²SCAN+rVV10's own states, and needn't suit a method whose value is between others.", "warnings": "The optimiser's points go through the program's interface for dynamics, which can warn of a trajectory's energy whenever the search jumps to an unrelated structure. A real change of electronic state at a given structure shows against its single point, and is then listed as a doubt."}, "known_errors": ["This sort of step hasn't been checked against measurements. Where 17 of our saddles' energies from the gas were set against experiments, mostly for small molecules on silicon and metals, r²SCAN+rVV10 was off by 0.38 eV on average (70% of their mean size), and too low in 16. On the same structures the error was 0.30 eV (55%) in rev-vdW-DF2, 0.28 eV (51%) in RPBE.", "In 94 random steps of this kind, a second search with two to four times the tries found a path more than 0.1 eV lower, or one with no barrier, in 6, where barriers averaged 1.0 eV. Six slower ones hadn't ended, and neither search can find a mechanism that wasn't among its routes.", "On our structures, mostly of non-metals, VASP's single points repeated 133 of r²SCAN+rVV10's barriers to 0.008 eV on average (1% of their mean size), and 159 reaction energies to 0.012 eV (1%). A finer k-mesh moved such values by under 0.01 eV on average (under 1%), and by 0.17 eV at most.", "Energies are electronic ones, extrapolated to no smearing, with no zero-point, thermal or entropy terms and no spin–orbit coupling. They hold for this slab and coverage, and the slab's size wasn't varied for this case."], "doubts": ["Some of these results are doubtful; see the notes after them."], "reacting_bonds": {"site_and_mechanism": "the two bonds swap partners", "bonds_to_form": ["In117–N114", "C118–H116"], "bonds_to_break": ["In117–C118", "N114–H116"]}, "outcome": "One saddle was found on the path.", "values": [{"quantity": "barrier, with further reactions", "definition": "The energy of the saddle less that of the path's start. It isn't that of the equation as written, since other bonds have changed too (in the path's start, N5–In117 and In9–C126 formed, and In117–C126 parted).", "eV": {"r²SCAN+rVV10": 1.67, "HSE06-D3(BJ)": 1.78, "rev-vdW-DF2": 1.6, "RPBE": 1.63}, "agreement": "The slab's 3 methods with dispersion span 0.18 eV, or 11% of r²SCAN+rVV10's value.", "zero_point_term_to_add_eV": {"r²SCAN+rVV10": -0.16}}, {"quantity": "saddle's energy from the gas", "definition": "The energy of the saddle less that of the reactants apart. It's negative where the saddle lies below the gas's level.", "eV": {"r²SCAN+rVV10": -0.7, "HSE06-D3(BJ)": -0.7, "rev-vdW-DF2": -0.38, "RPBE": 0.77}, "agreement": "The slab's 3 methods with dispersion agree on the sign, and span 0.32 eV, or 46% of r²SCAN+rVV10's value. RPBE, without dispersion, has the opposite sign to r²SCAN+rVV10.", "zero_point_term_to_add_eV": {"r²SCAN+rVV10": -0.11}}, {"quantity": "reverse barrier", "definition": "The energy of the saddle less that of the path's end.", "eV": {"r²SCAN+rVV10": 1.43, "HSE06-D3(BJ)": 1.5, "rev-vdW-DF2": 1.41, "RPBE": 1.56}, "agreement": "The slab's 3 methods with dispersion span 0.09 eV, or 6% of r²SCAN+rVV10's value.", "zero_point_term_to_add_eV": {"r²SCAN+rVV10": -0.12}}, {"quantity": "reaction energy", "definition": "The energy of the products apart less that of the reactants apart. It's negative where the step releases energy. The surface after was relaxed from this path's end, and may not be in its lowest form.", "eV": {"r²SCAN+rVV10": -1.86, "HSE06-D3(BJ)": -1.9, "rev-vdW-DF2": -1.6, "RPBE": -0.89}, "agreement": "The slab's 3 methods with dispersion agree on the sign, and span 0.30 eV, or 16% of r²SCAN+rVV10's value. RPBE, without dispersion, has the same sign as r²SCAN+rVV10.", "zero_point_term_to_add_eV": {"r²SCAN+rVV10": -0.02}}, {"quantity": "reaction energy before anything leaves", "definition": "The energy of the path's end less that of the reactants apart.", "eV": {"r²SCAN+rVV10": -2.13, "HSE06-D3(BJ)": -2.2, "rev-vdW-DF2": -1.79, "RPBE": -0.79}, "agreement": "The slab's 3 methods with dispersion agree on the sign, and span 0.41 eV, or 19% of r²SCAN+rVV10's value. RPBE, without dispersion, has the same sign as r²SCAN+rVV10.", "zero_point_term_to_add_eV": {"r²SCAN+rVV10": 0.01}}, {"quantity": "desorption energy of what leaves", "definition": "The energy of the products apart less that of the path's end. It includes the surface's relaxation afterwards, and no barrier to it was searched for.", "eV": {"r²SCAN+rVV10": 0.27, "HSE06-D3(BJ)": 0.3, "rev-vdW-DF2": 0.18, "RPBE": -0.1}, "agreement": "The slab's 3 methods with dispersion agree on the sign, and span 0.12 eV, or 44% of r²SCAN+rVV10's value. RPBE, without dispersion, has the opposite sign to r²SCAN+rVV10.", "zero_point_term_to_add_eV": {"r²SCAN+rVV10": -0.03}}], "rate_constants": {"about": "log₁₀ of rates in s⁻¹ over one saddle at one site, by harmonic transition-state theory. Each takes its method's energies, and r²SCAN+rVV10's quantum vibrations of the atoms that the zero-point terms cover, with those under 50 cm⁻¹ raised to that. The spread is that of the methods with dispersion. It isn't the whole error, since tunnelling, other paths, anharmonic motion and the other atoms' entropy are left out. None is given where a barrier is too low for the theory, or from a molecule that the method binds by under 3kT. They haven't been checked against measurements, and aren't rates of growth or etching.", "tables": [{"of": "From the gas over the saddle. It's for a free site and an ideal gas at 1 Torr, and holds while adsorbed molecules mostly desorb again. None is given where they would mostly fill the site.", "rates": [{"celsius": 550, "log10_per_second": {"r²SCAN+rVV10": null, "HSE06-D3(BJ)": null, "rev-vdW-DF2": 2.2, "RPBE": -4.9}}, {"celsius": 700, "log10_per_second": {"r²SCAN+rVV10": 3.5, "HSE06-D3(BJ)": 3.5, "rev-vdW-DF2": 1.8, "RPBE": -4.1}, "spread_in_decades": 1.7}]}, {"of": "Backwards from the path's end over the saddle. The molecule can desorb instead, so this doesn't rank gases by how readily they react.", "rates": [{"celsius": 400, "log10_per_second": {"r²SCAN+rVV10": 1.5, "HSE06-D3(BJ)": 1.0, "rev-vdW-DF2": null, "RPBE": null}}, {"celsius": 550, "log10_per_second": {"r²SCAN+rVV10": 3.2, "HSE06-D3(BJ)": 2.8, "rev-vdW-DF2": null, "RPBE": null}}, {"celsius": 700, "log10_per_second": {"r²SCAN+rVV10": null, "HSE06-D3(BJ)": 4.1, "rev-vdW-DF2": null, "RPBE": null}}]}]}, "states": {"about": "All of these are r²SCAN+rVV10's, unless a key names another method. An atom's number is its place in the cell, and a bonded neighbour is any atom within about 1.3 times the sum of the covalent radii, which at a saddle can be a mere contact. Energies count from the surface before the step, with any arriving gas far away. An imaginary wavenumber is from DFT's curvature along a direction that the optimiser's model gave, so its size is a lower limit. Stiff vibrations are the harmonic ones above 1300 cm⁻¹, of the atoms around the reacting bonds alone. A slab's gap and edges are those of the whole thin slab at its k-points, surface states and underside included, so they aren't the material's own. Those points omit Γ, so they can overstate even the slab's gap, and serve only to compare states. Where a molecule has no bound empty level, its LUMO is a state of its box. The dipole is the whole cell's, and is positive where its positive end is on top.", "in_order": [{"state": "the surface before the step", "is": "a minimum", "lengths_Å": {"N114–H116": 1.02}, "stiff_vibrations_per_cm": [1545, 3436, 3535], "bonded_neighbours_Å": {"N114": "H116 1.02, H115 1.02, In2 2.24, In1 2.32", "H116": "N114 1.02"}, "bader_charges_e": {"N114": -1.24, "H116": 0.36}, "gap_eV": {"r²SCAN+rVV10": 1.12, "HSE06-D3(BJ)": 1.75}, "band_edges_from_the_vacuum_eV": {"r²SCAN+rVV10": {"highest_filled": -4.95, "lowest_empty": -3.83}, "HSE06-D3(BJ)": {"highest_filled": -5.3, "lowest_empty": -3.55}}, "dipole_e_Å": 0.87}, {"state": "the arriving gas", "is": "a molecule of InC₃H₉", "lengths_Å": {"In117–C118": 2.17}, "bonded_neighbours_Å": {"In117": "C126 2.17, C122 2.17, C118 2.17", "C118": "H120 1.09, H121 1.09, H119 1.09, In117 2.17"}, "bader_charges_e": {"In117": 1.23, "C118": -0.38}, "homo_lumo_gap_eV": {"r²SCAN+rVV10": 4.76, "HSE06-D3(BJ)": 5.4}}, {"state": "the path's start", "is": "a minimum", "energy_eV": -2.37, "lengths_Å": {"In117–N114": 3.51, "C118–H116": 3.21, "In117–C118": 2.17, "N114–H116": 1.02}, "bonded_neighbours_Å": {"N114": "H116 1.02, H115 1.02, In2 2.26, In1 2.33", "H116": "N114 1.02", "In117": "N5 2.14, C122 2.16, C118 2.17", "C118": "H120 1.09, H121 1.09, H119 1.09, In117 2.17"}, "bader_charges_e": {"N114": -1.25, "H116": 0.35, "In117": 1.34, "C118": -0.36, "sum over the atoms from the gas": 0.09}, "gap_eV": {"r²SCAN+rVV10": 0.94, "HSE06-D3(BJ)": 1.56}, "dipole_e_Å": 0.98, "other_bonds_since_the_reactants": "N5–In117 and In9–C126 formed, and In117–C126 parted"}, {"state": "the saddle", "is": "a saddle", "energy_eV": -0.7, "lengths_Å": {"In117–N114": 3.28, "C118–H116": 1.35, "In117–C118": 2.51, "N114–H116": 1.42}, "angles_deg": {"C118–In117–N114": 55, "H116–N114–In117": 42, "In117–C118–H116": 70, "N114–H116–C118": 167}, "imaginary_wavenumber_per_cm": 1277, "bonded_neighbours_Å": {"N114": "H115 1.02, In2 2.18, In1 2.20", "H116": "C118 1.35", "In117": "N5 2.16, C122 2.17, C126 2.19, C118 2.51", "C118": "H119 1.10, H121 1.10, H120 1.10, H116 1.35, In117 2.51"}, "bader_charges_e": {"N114": -1.31, "H116": 0.36, "In117": 1.38, "C118": -0.39}, "gap_eV": {"r²SCAN+rVV10": 1.1, "HSE06-D3(BJ)": 1.75}, "dipole_e_Å": 0.78, "other_bonds_since_the_reactants": "N5–In117 formed"}, {"state": "the path's end", "is": "a minimum", "energy_eV": -2.13, "lengths_Å": {"In117–N114": 2.25, "C118–H116": 1.09, "In117–C118": 6.67, "N114–H116": 4.16}, "bonded_neighbours_Å": {"N114": "H115 1.02, In2 2.22, In1 2.23, In117 2.25", "H116": "C118 1.09", "In117": "C122 2.17, C126 2.20, N5 2.24, N114 2.25", "C118": "H120 1.09, H116 1.09, H119 1.09, H121 1.10"}, "bader_charges_e": {"N114": -1.37, "H116": 0.0, "In117": 1.37, "C118": -0.06}, "gap_eV": {"r²SCAN+rVV10": 1.23, "HSE06-D3(BJ)": 1.86}, "dipole_e_Å": 0.75, "other_bonds_since_the_reactants": "N5–In117 formed"}, {"state": "the surface after the step", "is": "a minimum", "lengths_Å": {"In117–N114": 2.25}, "bonded_neighbours_Å": {"N114": "H115 1.02, In2 2.21, In1 2.23, In117 2.25", "In117": "C122 2.17, C126 2.19, N5 2.24, N114 2.25"}, "bader_charges_e": {"N114": -1.37, "In117": 1.37}, "gap_eV": {"r²SCAN+rVV10": 1.21, "HSE06-D3(BJ)": 1.83}, "band_edges_from_the_vacuum_eV": {"r²SCAN+rVV10": {"highest_filled": -5.29, "lowest_empty": -4.09}, "HSE06-D3(BJ)": {"highest_filled": -5.67, "lowest_empty": -3.84}}, "dipole_e_Å": 0.63, "other_bonds_since_the_reactants": "N5–In117 formed"}, {"state": "the leaving gas", "is": "a molecule of CH₄", "lengths_Å": {"C118–H116": 1.09}, "bonded_neighbours_Å": {"H116": "C118 1.09", "C118": "H119 1.09, H120 1.09, H121 1.09, H116 1.09"}, "bader_charges_e": {"H116": -0.01, "C118": 0.02}, "homo_lumo_gap_eV": {"r²SCAN+rVV10": 9.74, "HSE06-D3(BJ)": 10.18}}]}, "structures": {"about": "Positions in Å of the reacting groups and the atoms that hold them, with the vacuum along +z. The slab is periodic in its plane, so two bonded atoms may be printed a cell apart. The minima and saddles are r²SCAN+rVV10's.", "the path's start": "In1 1.92 2.80 14.75; In2 5.15 2.75 14.78; N5 1.80 4.96 14.84; In9 1.74 8.64 14.94; N114 3.57 2.44 16.36; H115 3.54 1.45 16.60; H116 3.62 2.94 17.24; In117 1.90 5.48 16.91; C118 3.85 6.12 17.63; H119 4.29 6.84 16.93; H120 3.75 6.61 18.60; H121 4.55 5.29 17.75; C122 0.21 4.65 17.95; H123 0.08 5.09 18.94; H124 -0.68 4.83 17.34; H125 0.34 3.57 18.07; C126 1.09 8.16 17.02; H127 0.31 7.40 17.16; H128 1.84 8.08 17.81; H129 0.58 9.11 17.18", "the saddle": "In1 1.95 2.77 14.84; In2 5.11 2.76 14.89; N5 1.77 4.93 14.82; In9 1.77 8.73 14.58; N114 3.52 2.76 16.38; H115 3.52 1.94 17.00; H116 3.52 3.95 17.16; In117 1.56 5.33 16.94; C118 3.82 4.99 17.97; H119 4.16 5.94 17.56; H120 3.28 5.19 18.90; H121 4.73 4.46 18.28; C122 0.28 3.84 17.85; H123 0.41 3.80 18.93; H124 -0.76 4.09 17.63; H125 0.50 2.84 17.46; C126 1.64 7.49 17.27; H127 0.76 7.99 16.86; H128 1.69 7.77 18.32; H129 2.56 7.90 16.82", "the path's end": "In1 1.92 2.78 14.76; In2 5.09 2.82 14.89; N5 1.83 4.95 14.84; In9 1.78 8.72 14.52; N114 3.45 2.96 16.38; H115 3.44 2.24 17.11; H116 7.34 1.82 17.35; In117 2.50 4.90 16.98; C118 8.43 1.86 17.37; H119 8.77 2.88 17.22; H120 8.78 1.55 18.36; H121 8.82 1.15 16.64; C122 0.76 4.42 18.18; H123 0.83 4.84 19.19; H124 -0.12 4.83 17.69; H125 0.64 3.34 18.26; C126 3.90 6.56 17.34; H127 3.51 7.23 18.11; H128 4.88 6.21 17.66; H129 4.02 7.15 16.41"}, "notes_on_the_results": {"doubts": ["As relaxed, the surface differs from the surface as it was built and described: it has gained 1 In–N bond.", "By the path's start, N5–In117 and In9–C126 formed, and In117–C126 parted too. The equation doesn't show that, and the energies include it."]}, "run_times": ["relaxations with the learned potential PET-MAD and D3(BJ) (116 atoms): 141 s on 8 vCPUs (AMD EPYC).", "search for the step's paths with the learned potential PET-MAD and D3(BJ) (129 atoms): 3,187 s on 16 vCPUs (AMD EPYC).", "r²SCAN+rVV10 relaxation in our DFT code, with the learned potential PET-MAD choosing the steps, 4 runs (116 to 129 atoms): 82 to 735 s each on 16 vCPUs (AMD EPYC, Intel Xeon).", "r²SCAN+rVV10 single point in our DFT code, with a search for lower electronic states, 7 runs (116 to 129 atoms): 135 to 375 s each on 16 vCPUs (AMD EPYC, Intel Xeon, Intel Xeon 6975P-C).", "r²SCAN+rVV10 relaxation of a molecule in our DFT code, with the learned potential PET-MAD choosing the steps, 2 runs (5 to 13 atoms): 17 to 20 s each on 8 vCPUs (AMD EPYC).", "r²SCAN+rVV10 single point of a molecule in our DFT code, with a search for lower electronic states, 2 runs (5 to 13 atoms): 21 to 26 s each on 8 vCPUs (AMD EPYC, AMD EPYC 9755).", "r²SCAN+rVV10 search for saddles and their ends in our DFT code, with the learned potential PET-MAD choosing the steps (129 atoms): 3,908 s on 16 vCPUs (Intel Xeon).", "rev-vdW-DF2 single point of a molecule in our DFT code, with a search for lower electronic states, 2 runs (5 to 13 atoms): 13 to 21 s each on 8 vCPUs (AMD EPYC, AMD EPYC 9755).", "RPBE single point of a molecule in our DFT code, with a search for lower electronic states, 2 runs (5 to 13 atoms): 6 to 12 s each on 8 vCPUs (AMD EPYC, AMD EPYC 9755).", "HSE06-D3(BJ) single point of a molecule in our DFT code, with a search for lower electronic states, 2 runs (5 to 13 atoms): 11 to 28 s each on 8 vCPUs (AMD EPYC, AMD EPYC 9755).", "rev-vdW-DF2 single point in our DFT code, with a search for lower electronic states (116 atoms): 575 s on 16 vCPUs (Intel Xeon).", "RPBE single point in our DFT code, with a search for lower electronic states (116 atoms): 311 s on 16 vCPUs (Intel Xeon).", "HSE06-D3(BJ) single point in our DFT code, with a search for lower electronic states (116 atoms): 1,362 s on 16 vCPUs (Intel Xeon).", "rev-vdW-DF2 single points on 4 structures in our DFT code, with a search for lower electronic states (129 atoms): 1,258 s on 16 vCPUs (Intel Xeon).", "RPBE single points on 4 structures in our DFT code, with a search for lower electronic states (129 atoms): 960 s on 16 vCPUs (Intel Xeon).", "HSE06-D3(BJ) single points on 4 structures in our DFT code, with a search for lower electronic states (129 atoms): 117 s on one H100.", "r²SCAN+rVV10 force constants by finite differences in our DFT code, 5 runs (116 to 129 atoms): 833 to 2,872 s each on 16 vCPUs (AMD EPYC, Intel Xeon).", "r²SCAN+rVV10 force constants by finite differences in our DFT code, 2 runs (5 to 13 atoms): 91 to 400 s each on 8 vCPUs (AMD EPYC, AMD EPYC 9755)."]}